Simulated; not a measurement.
{"formula": "CaMgAu2Ga", "space_group": "I-4m2", "property": "plasma frequency and Fermi velocity", "method": {"name": "r²SCAN", "program": "The DFT code and BoltzTraP2 26.3.1", "known_error": "In our tests on 28 metals, its plasma frequencies missed the measured ones by 13% in the median and were mostly too high, most of all in the magnets Fe and FeSn, at 1.7 and 2.6 times the measured."}, "notes": ["BoltzTraP2 interpolated the bands from 180 irreducible k-points. The sums over the Fermi surface are at 300 K, without spin–orbit coupling. The plasma frequency is Drude's, unscreened. All electrons are taken to have one mean free path λ, which isn't calculated. Correlations that make electrons heavier are left out."], "structure": {"cell": {"a": 4.155, "c": 12.208}, "sites": [["Ca", "2a", 0, 0, 0], ["Mg", "2c", 0, 0.5, 0.25], ["Au", "4e", 0, 0, 0.3878], ["Ga", "2d", 0, 0.5, 0.75]], "relaxed_in": "r²SCAN", "starting_structure": "a calculated one from the Alexandria database"}, "values": {"plasma_frequency_eV": 5.78, "rms_fermi_velocity_1e5_m_per_s": 7.54, "resistivity_times_mean_free_path_1e-16_ohm_m2": 11.9, "lowest_plasma_frequency_eV": 5.58, "highest_plasma_frequency_eV": 5.88, "resistivity_times_mean_free_path_along_best_axis_1e-16_ohm_m2": 11.0, "resistivity_times_mean_free_path_along_worst_axis_1e-16_ohm_m2": 14.2}, "ground_state": {"method": "r²SCAN", "program": "dft", "energy_above_hull_meV_per_atom": 69, "magnetic_order": "none"}, "notes_on_the_results": {"notes": ["The plasma frequency is 5.88 eV in the ab plane and 5.58 along c, with a root mean square of 5.78. On their own k-mesh, these sums have 0.47 states per eV and atom at the Fermi level.", "The resistivity times λ is 11.0 × 10⁻¹⁶ Ω m² in the ab plane and 14.2 along c, with a harmonic mean of 11.9."]}, "run_times": {"this_property": ["r²SCAN single point with band energies, 3 runs (5 atoms, 400 k-points): from 8 s (bands at 87 k-points) to 24 s (bands at 320 k-points) on 4 vCPUs (AMD EPYC), summing to 47 s.", "BoltzTraP2, band interpolation and Boltzmann transport, 2 runs (5 atoms, 5 bands): 11 s (180 irreducible k-points) and 12 s (87 irreducible k-points) on 4 vCPUs (AMD EPYC).", "Together these used 4.7 vCPU-minutes."]}}